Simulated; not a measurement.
{"formula": "Sr2BiGeS5", "space_group": "Cmc2_1", "property": "band gap", "method": {"name": "HSE06, without phonons or spin–orbit coupling, but for the values that name the coupling", "program": "dft", "known_error": "In our tests HSE06 closed several narrow gaps, of up to 0.3 eV, and an optical one of 0.75 eV. A zero can also be false where the real crystal has a lower symmetry."}, "notes": ["The calculation keeps the crystal's symmetry, so it could miss a gap that needs orbitals or charges to order, or atoms to pair."], "structure": {"cell": {"a": 4.246, "b": 17.356, "c": 12.026}, "sites": [["Sr", "4a", 0, 0.1122, 0], ["Sr", "4a", 0, 0.1239, 0.3543], ["Bi", "4a", 0, 0.2048, 0.6512], ["Ge", "4a", 0, 0.453, 0.2536], ["S", "4a", 0, 0.0264, 0.6794], ["S", "4a", 0, 0.2884, 0.0002], ["S", "4a", 0, 0.3249, 0.3156], ["S", "4a", 0, 0.3527, 0.6762], ["S", "4a", 0, 0.4934, 0.924]], "relaxed_in": "r²SCAN+rVV10", "starting_structure": "a calculated one from the Alexandria database"}, "values": {"band_gap_eV": 0.0, "band_gap_with_spin_orbit_eV": 0.0}, "ground_state": {"method": "r²SCAN+rVV10", "program": "dft", "energy_above_hull_meV_per_atom": 36, "band_gap_eV": 0.0, "band_gap_with_spin_orbit_eV": 0.0, "magnetic_order": "none"}, "notes_on_the_results": {"notes": ["When HSE06 is made self-consistent with spin–orbit coupling, there is still no gap.", "The remaining notes are on the crystal's structure and ground state.", "Spin–orbit coupling takes the ground state's density of states at the Fermi level from 0.04 to 0.12 per eV per atom."]}, "run_times": {"this_property": ["HSE06 single point with band energies (18 atoms, 60 k-points, bands at 6 k-points): 29 s on 32 vCPUs (AMD EPYC).", "r²SCAN+SOC single point with band energies (18 atoms, 81 k-points, with a search for the band edges over many further k-points): 74 s on 16 vCPUs (AMD EPYC).", "HSE06+SOC single point with band energies (18 atoms, 60 k-points, bands at 3 k-points): 9.1 min on 16 vCPUs (AMD EPYC).", "r²SCAN single point (18 atoms, 24 k-points): 18 s on 4 vCPUs (AMD EPYC).", "r²SCAN single point (18 atoms, 192 k-points): 18 s on 16 vCPUs (AMD EPYC).", "r²SCAN single point with band energies (18 atoms, 120 k-points, bands at 118 k-points): 30 s on 16 vCPUs (AMD EPYC).", "Together these used 3.3 vCPU-hours."]}}